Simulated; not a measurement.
{"formula": "NaH", "space_group": "Fm-3m", "property": "Seebeck coefficient against doping and temperature", "of": {"carriers": "electrons"}, "method": {"name": "Boltzmann equation at a constant relaxation time, on r²SCAN's bands with spin–orbit coupling", "program": "The DFT code and BoltzTraP2 26.3.1", "known_error": "In our only tests with gaps over 1 eV in r²SCAN, on three oxides and TiCoSb, whose gaps reach 2.2 eV, it fell short of all 14 measured coefficients, typically by a third."}, "notes": ["BoltzTraP2 interpolated the bands from 297 k-points that symmetry leaves distinct, and misses further points near the edges by about 1 meV.", "Each mass is that of one parabolic band with as many electrons and the same conductivity or Seebeck coefficient.", "While one sign of carrier conducts, the coefficient depends on how the relaxation time changes with energy, and not on its length. The second set of values has scattering in proportion to the density of states, which in doped crystals missed measurements by more, nearly always falling short, and sometimes had the wrong sign.", "The highest power factor is sought among the dopings of 10¹⁷ to 10²¹ per cm³ that give the coefficient the carriers' own sign, and leave the Fermi level within 0.5 eV of the gap.", "Doping only moves the Fermi level in the static crystal's bands, which is crude at 10²¹ per cm³. Phonon drag and polarons are left out, and whether the crystal can be so doped or so heated isn't calculated.", "The remaining notes are on the crystal's structure and ground state.", "The gap in r²SCAN is typically 20 to 30% too narrow, by our tests."], "caution": "The crystal's structure or ground state is in some doubt; see the notes after the results.", "values": {"net_doping_per_cm3": [1e+18, 1e+19, 1e+20, 1e+21], "seebeck_coefficient_microvolt_per_K": {"300 K": [-549, -352, -167, -46], "600 K": [-639, -441, -247, -88], "900 K": [-691, -493, -297, -123]}, "seebeck_coefficient_with_scattering_by_density_of_states_microvolt_per_K": {"300 K": [-501, -306, -130, -30], "600 K": [-593, -395, -205, -60], "900 K": [-645, -447, -253, -88]}, "conductivity_over_relaxation_time_1e18_per_ohm_m_s": {"300 K": [0.058, 0.58, 5.8, 56], "600 K": [0.057, 0.57, 5.7, 56], "900 K": [0.057, 0.57, 5.7, 55]}, "fermi_level_above_the_conduction_band_bottom_eV": {"300 K": [-0.1, -0.04, 0.04, 0.23], "600 K": [-0.25, -0.13, 0.0, 0.22], "900 K": [-0.43, -0.25, -0.06, 0.21]}, "conductivity_mass_in_electron_masses": {"300 K": [0.48, 0.48, 0.49, 0.5], "600 K": [0.49, 0.49, 0.49, 0.51], "900 K": [0.5, 0.5, 0.5, 0.51]}, "seebeck_mass_in_electron_masses": {"300 K": [1.5, 1.5, 1.5, 1.5], "600 K": [1.5, 1.5, 1.5, 1.5], "900 K": [1.5, 1.5, 1.5, 1.5]}, "highest_power_factor_over_relaxation_time_1e10_W_per_m_K2_s": {"300 K": 17, "600 K": 46, "900 K": 84}, "doping_at_that_power_factor_per_cm3": {"300 K": 2e+20, "600 K": 5e+20, "900 K": 8e+20}, "seebeck_coefficient_at_that_power_factor_microvolt_per_K": {"300 K": -130, "600 K": -133, "900 K": -135}, "gap_of_these_bands_eV": 4.4}, "structure": {"cell": {"a": 4.796}, "sites": [["Na", "4a", 0, 0, 0], ["H", "4b", 0.5, 0.5, 0.5]], "relaxed_in": "r²SCAN", "starting_structure": "a measured one from the Crystallography Open Database"}, "ground_state": {"method": "r²SCAN", "program": "dft", "energy_above_hull_meV_per_atom": 0, "magnetic_order": "none"}, "notes_on_the_results": {"notes": ["The bands have a gap of 4.40 eV, against a gap of 4.40 eV without spin–orbit coupling.", "Within 0.3 eV of their bottom, the conduction bands have minima at L (4 valleys). Valleys with a barrier of under 15 meV between them count as one.", "The remaining notes are on the crystal's structure and ground state.", "Its volume ends 5% smaller than in the measured structure from which it began, which is beyond the usual error."]}, "run_times": {"this_property": ["r²SCAN+SOC single point with band energies, 3 runs (2 atoms, 7×7×7 k-mesh): from 5 s (bands at 56 k-points) to 6 s (bands at 165 k-points) on 4 vCPUs (AMD EPYC), summing to 16 s.", "BoltzTraP2, band interpolation and Boltzmann transport (2 atoms, 2 bands, 297 irreducible k-points): 8 s on 4 vCPUs (AMD EPYC).", "BoltzTraP2, band interpolation and search for valleys (2 atoms, 2 bands, 297 irreducible k-points): 7 s on 4 vCPUs (AMD EPYC).", "Together these used 2.1 vCPU-minutes."]}}